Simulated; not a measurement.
{"material": "amorphous Si₀.₇Ca₀.₃O₁.₇ on GaAs", "family": "amorphous insulators on silicon, germanium and other cubic channels", "design": {"channel": "GaAs", "host": "Si", "guest": "Ca", "share": 0.3, "nitrogen": 0}, "what": "one periodic stack of amorphous Si₀.₇Ca₀.₃O₁.₇ and GaAs(001), with two interfaces", "formula": "Ca16Ga48As40O102Si37", "method": "A stack is periodic, with two abrupt interfaces on GaAs(001), and has no native oxide, interlayer, hydrogen or fixed charge. Both of the channel's faces end in Ga. The insulator has just enough extra anions to take the electrons of the faces' cut bonds. The insulator was melted and quenched between the faces by the learned potential PET-MAD, with every mass set to 25 u, under restraints that keep the channel whole, its back bonds free of anions, the anions apart and the film unpolarised. Then r²SCAN relaxed it for up to about eight steps at one k-point, with the channel's inner planes held, and lined up the two sides by the potentials at their atoms. The insulator's edges are medians over 6 cells of the glass alone, which PET-MAD quenched and r²SCAN relaxed. They are from PBE0 with 1/ε∞ of exact exchange, in one snapshot of PET-MAD's zero-point and 300 K vibrations. The channel's edges are HSE06's at r²SCAN's lattice, with the valence edge raised as spin–orbit coupling raises r²SCAN's. The code is our DFT code, but for the channel's lattice and spin–orbit shift and the glass's ε∞, which are VASP's.", "check_against_measurements": {"summary": "This method failed its check, against internal photoemission from one group on 12 channels and photoemission from seven groups on silicon. Between channels, a change in the insulator's conduction edge over the channel's valence edge was 0.68 eV off (root mean square), where 0.5 was allowed and predicting no change gives 0.70. A change of insulator was 0.69 eV off for electrons, against 0.64, and 0.87 for holes, against 0.92. Without silica, both were about twice as far off as predicting no change. Against internal photoemission, the conduction edges of insulators other than silica lay 0.5 eV too low on silicon, on average, and 0.5 eV too high on germanium. Barriers for holes were 0.7 eV too high on average, and Al₂O₃'s and HfO₂'s on silicon 0.9 to 2.3 eV too high. Nine of the alloy channels weren't compared, SiGe among them. The channel's gap, which the barrier for electrons subtracts, is unchecked, as are the density, the permittivity and the bonds.", "properties": {}}, "caveats": ["The potential feels no long-range field, and it sets where the ions near the interface end up, and so the interface's dipole. Melting eight pairs again in r²SCAN moved their mean barriers by up to 0.7 eV, and the standard errors leave that out.", "A stack has a gap if r²SCAN gives it over 0.3 eV at its one k-point. The others are averaged in, and the mean is unsound if they are the majority.", "By our own rule, a cell is partly crystallised if its cations' strongest Bragg peak is over half a perfect crystal's. Glassy ones have 0.15 to 0.4 of it, and some lie between.", "The hybrid's gaps of these glasses can miss those of real films by about 2 eV either way. Silica's is 9.9 eV against a measured 8.9 (Afanas'ev and Stesmans, 2000)."], "this_stack": {"electron_barrier_ev": 2.268, "hole_barrier_ev": 4.723, "r2scan_gap_at_one_k_point_ev": 1.815}, "mean_of_all_stacks": {"electron_barrier_ev": 2.799, "hole_barrier_ev": 4.192, "percent_with_a_gap": 100.0}, "partly_crystallised": false, "strongest_bragg_peak_of_the_cations": 0.152, "mean_atom_of_the_channel_faces": {"bonds_to_insulator_anions": 2.0, "bonds_to_insulator_cations": 0.0, "bonds_along_the_face": 0.0, "share_with_under_four_bonds": 0.125}, "largest_force_left_ev_angstrom": 0.056, "quench_ps": 13.8, "structure_from_learned_potential": {"lattice_angstrom": [[11.336, 0.0, 0.0], [0.0, 11.336, 0.0], [0.0, 0.0, 34.12]], "sites_fractional": [["Ga", 0.0316, 0.049, 0.4068], ["Ga", 0.2627, 0.1885, 0.4379], ["Ga", 0.987, 0.4622, 0.4133], ["Ga", 0.2572, 0.7717, 0.4149], ["Ga", 0.4812, 0.9691, 0.4092], ["Ga", 0.7584, 0.2797, 0.418], ["Ga", 0.526, 0.5455, 0.4191], ["Ga", 0.7396, 0.7338, 0.409], ["As", 0.1387, 0.3577, 0.3776], ["As", 0.3723, 0.126, 0.3772], ["As", 0.1221, 0.882, 0.3733], ["As", 0.3731, 0.6304, 0.3758], ["As", 0.6184, 0.3866, 0.3772], ["As", 0.8637, 0.1348, 0.3748], ["As", 0.6202, 0.8635, 0.3686], ["As", 0.8812, 0.6155, 0.3738], ["Ga", 0.0039, 0.2563, 0.3334], ["Ga", 0.2514, 0.0036, 0.3322], ["Ga", 0.9978, 0.7481, 0.3327], ["Ga", 0.2427, 0.4947, 0.3348], ["Ga", 0.4991, 0.2532, 0.3346], ["Ga", 0.7484, 0.9995, 0.3325], ["Ga", 0.4935, 0.7438, 0.3299], ["Ga", 0.7502, 0.4993, 0.3326], ["As", 0.125, 0.125, 0.2907], ["As", 0.375, 0.375, 0.2907], ["As", 0.125, 0.625, 0.2907], ["As", 0.375, 0.875, 0.2907], ["As", 0.625, 0.125, 0.2907], ["As", 0.875, 0.375, 0.2907], ["As", 0.625, 0.625, 0.2907], ["As", 0.875, 0.875, 0.2907], ["Ga", 0.0, 0.0, 0.2492], ["Ga", 0.25, 0.25, 0.2492], ["Ga", 0.0, 0.5, 0.2492], ["Ga", 0.25, 0.75, 0.2492], ["Ga", 0.5, 0.0, 0.2492], ["Ga", 0.75, 0.25, 0.2492], ["Ga", 0.5, 0.5, 0.2492], ["Ga", 0.75, 0.75, 0.2492], ["As", 0.125, 0.375, 0.2077], ["As", 0.375, 0.125, 0.2077], ["As", 0.125, 0.875, 0.2077], ["As", 0.375, 0.625, 0.2077], ["As", 0.625, 0.375, 0.2077], ["As", 0.875, 0.125, 0.2077], ["As", 0.625, 0.875, 0.2077], ["As", 0.875, 0.625, 0.2077], ["Ga", 0.0, 0.25, 0.1661], ["Ga", 0.25, 0.0, 0.1661], ["Ga", 0.0, 0.75, 0.1661], ["Ga", 0.25, 0.5, 0.1661], ["Ga", 0.5, 0.25, 0.1661], ["Ga", 0.75, 0.0, 0.1661], ["Ga", 0.5, 0.75, 0.1661], ["Ga", 0.75, 0.5, 0.1661], ["As", 0.125, 0.125, 0.1246], ["As", 0.375, 0.375, 0.1246], ["As", 0.125, 0.625, 0.1246], ["As", 0.375, 0.875, 0.1246], ["As", 0.625, 0.125, 0.1246], ["As", 0.875, 0.375, 0.1246], ["As", 0.625, 0.625, 0.1246], ["As", 0.875, 0.875, 0.1246], ["Ga", 0.9983, 0.0056, 0.0823], ["Ga", 0.2564, 0.2493, 0.0814], ["Ga", 0.0066, 0.4995, 0.0817], ["Ga", 0.247, 0.7495, 0.0813], ["Ga", 0.4993, 0.0012, 0.0826], ["Ga", 0.7673, 0.2383, 0.0836], ["Ga", 0.5011, 0.4949, 0.0845], ["Ga", 0.7556, 0.7491, 0.0832], ["As", 0.1304, 0.3719, 0.0388], ["As", 0.3861, 0.1264, 0.0385], ["As", 0.1233, 0.8821, 0.0407], ["As", 0.3696, 0.6078, 0.0409], ["As", 0.6356, 0.3674, 0.048], ["As", 0.8725, 0.113, 0.0375], ["As", 0.6377, 0.8858, 0.0407], ["As", 0.8877, 0.6368, 0.041], ["Ga", 0.0257, 0.2172, 0.9999], ["Ga", 0.239, 0.0157, 0.9992], ["Ga", 0.9661, 0.8021, 0.9978], ["Ga", 0.2525, 0.483, 0.9917], ["Ga", 0.557, 0.2202, 0.0037], ["Ga", 0.7241, 0.9721, 0.9779], ["Ga", 0.5292, 0.7234, 0.0177], ["Ga", 0.7565, 0.4988, 0.0107], ["O", 0.0757, 0.8432, 0.7592], ["O", 0.0638, 0.6505, 0.5209], ["O", 0.8313, 0.6068, 0.5215], ["O", 0.6361, 0.0791, 0.7021], ["Si", 0.0623, 0.1236, 0.7895], ["Si", 0.9253, 0.4149, 0.9428], ["O", 0.9914, 0.7014, 0.8124], ["O", 0.9194, 0.8259, 0.5055], ["O", 0.5899, 0.3262, 0.8255], ["O", 0.5319, 0.8895, 0.6676], ["O", 0.5379, 0.7487, 0.9444], ["O", 0.2201, 0.9905, 0.8883], ["Si", 0.5006, 0.4247, 0.8461], ["O", 0.1437, 0.1273, 0.9764], ["O", 0.8637, 0.8986, 0.9715], ["O", 0.933, 0.9799, 0.6517], ["O", 0.1364, 0.6554, 0.6547], ["O", 0.7109, 0.4222, 0.6388], ["Si", 0.8189, 0.8878, 0.4796], ["O", 0.4712, 0.5094, 0.4694], ["O", 0.2956, 0.3459, 0.6952], ["Si", 0.6758, 0.2281, 0.8076], ["O", 0.6847, 0.2243, 0.4643], ["O", 0.6677, 0.6493, 0.6348], ["Si", 0.5643, 0.8457, 0.9091], ["O", 0.2477, 0.5259, 0.4968], ["Ca", 0.7984, 0.1323, 0.6476], ["O", 0.3566, 0.8863, 0.44], ["O", 0.4194, 0.6558, 0.6332], ["O", 0.8073, 0.4177, 0.9686], ["Ca", 0.2089, 0.54, 0.8451], ["Si", 0.4085, 0.2649, 0.69], ["O", 0.9105, 0.0259, 0.879], ["O", 0.3858, 0.1256, 0.9166], ["Si", 0.881, 0.115, 0.8456], ["O", 0.3933, 0.1813, 0.6508], ["Si", 0.0275, 0.5697, 0.6649], ["Si", 0.8702, 0.5277, 0.7293], ["O", 0.2939, 0.8757, 0.7282], ["O", 0.1525, 0.9377, 0.6179], ["O", 0.9449, 0.2437, 0.8469], ["O", 0.4353, 0.1772, 0.7272], ["Si", 0.583, 0.9558, 0.4946], ["O", 0.7825, 0.2811, 0.7812], ["Ca", 0.2682, 0.8094, 0.6541], ["O", 0.6381, 0.6116, 0.9916], ["Si", 0.4486, 0.3901, 0.9351], ["Ca", 0.5866, 0.1494, 0.9137], ["O", 0.9324, 0.0665, 0.801], ["O", 0.3283, 0.9617, 0.8164], ["O", 0.3815, 0.4615, 0.8264], ["Si", 0.986, 0.3723, 0.8627], ["Ca", 0.8402, 0.8169, 0.6255], ["O", 0.8269, 0.0322, 0.4808], ["Si", 0.5755, 0.9203, 0.622], ["O", 0.3076, 0.9367, 0.9582], ["O", 0.3429, 0.091, 0.4759], ["O", 0.1168, 0.6574, 0.8905], ["O", 0.42, 0.2168, 0.5736], ["Si", 0.4738, 0.1537, 0.6128], ["Ca", 0.9066, 0.959, 0.7221], ["O", 0.0412, 0.7596, 0.9523], ["O", 0.9722, 0.0695, 0.5543], ["O", 0.4823, 0.0165, 0.6048], ["Si", 0.539, 0.6665, 0.6067], ["Ca", 0.4831, 0.2122, 0.4976], ["O", 0.6855, 0.8542, 0.4992], ["O", 0.2151, 0.6062, 0.9613], ["O", 0.7409, 0.865, 0.7084], ["O", 0.1737, 0.7039, 0.4531], ["O", 0.4556, 0.9143, 0.5097], ["O", 0.1114, 0.1382, 0.4402], ["Si", 0.7566, 0.5527, 0.6534], ["O", 0.5573, 0.8067, 0.5953], ["O", 0.4416, 0.9055, 0.8953], ["O", 0.7364, 0.1475, 0.8424], ["O", 0.265, 0.3934, 0.5937], ["O", 0.7985, 0.6359, 0.8459], ["O", 0.8406, 0.5706, 0.7731], ["Ca", 0.3925, 0.8212, 0.7813], ["O", 0.5359, 0.3018, 0.9571], ["Si", 0.0741, 0.0102, 0.6491], ["Si", 0.3311, 0.9483, 0.4851], ["O", 0.2271, 0.7059, 0.8011], ["O", 0.0252, 0.2512, 0.7698], ["Si", 0.8997, 0.5937, 0.8157], ["Si", 0.1334, 0.6028, 0.4821], ["O", 0.8266, 0.8439, 0.4357], ["Ca", 0.0862, 0.3052, 0.6071], ["Ca", 0.0197, 0.8757, 0.899], ["Ca", 0.2882, 0.5068, 0.648], ["O", 0.6302, 0.0749, 0.519], ["O", 0.4741, 0.3592, 0.889], ["O", 0.0745, 0.4357, 0.6588], ["O", 0.3327, 0.322, 0.4629], ["Ca", 0.1083, 0.2817, 0.7025], ["O", 0.9849, 0.5931, 0.7109], ["O", 0.6163, 0.7678, 0.8719], ["O", 0.5746, 0.0066, 0.4509], ["O", 0.8803, 0.1598, 0.718], ["O", 0.8117, 0.2267, 0.5271], ["O", 0.0157, 0.3066, 0.5452], ["O", 0.0059, 0.2995, 0.9527], ["Ca", 0.0807, 0.9152, 0.5529], ["O", 0.698, 0.6002, 0.9152], ["O", 0.1309, 0.0597, 0.7527], ["O", 0.9415, 0.7594, 0.5751], ["O", 0.0421, 0.5117, 0.4619], ["O", 0.5528, 0.5989, 0.5664], ["O", 0.1077, 0.9359, 0.6911], ["O", 0.1215, 0.3721, 0.875], ["O", 0.1009, 0.1495, 0.6541], ["Ca", 0.913, 0.4196, 0.5042], ["Si", 0.5862, 0.355, 0.6374], ["O", 0.871, 0.3749, 0.4389], ["Si", 0.5931, 0.6154, 0.9465], ["O", 0.8942, 0.5885, 0.6418], ["O", 0.5852, 0.5418, 0.8512], ["O", 0.1091, 0.8864, 0.8339], ["Si", 0.6195, 0.9298, 0.7032], ["O", 0.3148, 0.3793, 0.9519], ["O", 0.9716, 0.4762, 0.8285], ["O", 0.5998, 0.1405, 0.7802], ["Si", 0.0978, 0.6354, 0.9364], ["Si", 0.1668, 0.9286, 0.734], ["Si", 0.3888, 0.361, 0.5758], ["O", 0.6401, 0.6446, 0.4397], ["O", 0.6499, 0.9457, 0.9263], ["O", 0.4849, 0.5276, 0.9403], ["O", 0.6542, 0.1181, 0.9766], ["O", 0.5316, 0.9479, 0.7433], ["O", 0.8905, 0.4063, 0.8964], ["O", 0.0016, 0.5338, 0.9488], ["O", 0.2196, 0.9081, 0.5077], ["Si", 0.2132, 0.9887, 0.8399], ["Si", 0.3427, 0.9915, 0.9164], ["O", 0.7564, 0.5505, 0.7013], ["O", 0.412, 0.3912, 0.5297], ["O", 0.6038, 0.2179, 0.622], ["Ca", 0.6313, 0.6388, 0.5096], ["Si", 0.926, 0.2004, 0.5583], ["Si", 0.8882, 0.2621, 0.7499], ["Si", 0.6754, 0.6353, 0.8693], ["Si", 0.5452, 0.0951, 0.7399], ["Ca", 0.1933, 0.2376, 0.9206], ["O", 0.15, 0.1149, 0.8268], ["O", 0.8902, 0.2337, 0.603], ["O", 0.5266, 0.3471, 0.6809], ["O", 0.4871, 0.4093, 0.6081], ["Si", 0.746, 0.1398, 0.4969], ["O", 0.9045, 0.3878, 0.7274], ["Si", 0.3574, 0.4424, 0.4875], ["Si", 0.9315, 0.7023, 0.5324], ["Si", 0.1071, 0.7777, 0.8015], ["O", 0.7069, 0.9662, 0.6235]]}, "structure_after_r2scan": {"lattice_angstrom": [[11.336, 0.0, 0.0], [0.0, 11.336, 0.0], [0.0, 0.0, 34.12]], "sites_fractional": [["Ga", 0.0275, 0.0441, 0.4068], ["Ga", 0.2568, 0.1883, 0.436], ["Ga", 0.984, 0.4604, 0.4129], ["Ga", 0.2544, 0.7695, 0.4144], ["Ga", 0.4783, 0.9658, 0.4092], ["Ga", 0.7576, 0.2768, 0.4171], ["Ga", 0.5244, 0.5428, 0.4181], ["Ga", 0.7374, 0.7313, 0.4083], ["As", 0.1366, 0.3566, 0.3777], ["As", 0.3726, 0.1237, 0.3772], ["As", 0.1206, 0.8807, 0.373], ["As", 0.3708, 0.6285, 0.3757], ["As", 0.6172, 0.3847, 0.377], ["As", 0.8624, 0.1322, 0.3746], ["As", 0.6183, 0.8629, 0.3689], ["As", 0.8806, 0.6146, 0.3739], ["Ga", 0.0027, 0.2546, 0.3332], ["Ga", 0.2508, 0.0025, 0.3321], ["Ga", 0.997, 0.7471, 0.3324], ["Ga", 0.2413, 0.493, 0.3346], ["Ga", 0.4985, 0.2517, 0.3342], ["Ga", 0.7469, 0.9981, 0.3323], ["Ga", 0.492, 0.7424, 0.3299], ["Ga", 0.7493, 0.4985, 0.3324], ["As", 0.125, 0.125, 0.2907], ["As", 0.375, 0.375, 0.2907], ["As", 0.125, 0.625, 0.2907], ["As", 0.375, 0.875, 0.2907], ["As", 0.625, 0.125, 0.2907], ["As", 0.875, 0.375, 0.2907], ["As", 0.625, 0.625, 0.2907], ["As", 0.875, 0.875, 0.2907], ["Ga", 0.0, 0.0, 0.2492], ["Ga", 0.25, 0.25, 0.2492], ["Ga", 0.0, 0.5, 0.2492], ["Ga", 0.25, 0.75, 0.2492], ["Ga", 0.5, 0.0, 0.2492], ["Ga", 0.75, 0.25, 0.2492], ["Ga", 0.5, 0.5, 0.2492], ["Ga", 0.75, 0.75, 0.2492], ["As", 0.125, 0.375, 0.2077], ["As", 0.375, 0.125, 0.2077], ["As", 0.125, 0.875, 0.2077], ["As", 0.375, 0.625, 0.2077], ["As", 0.625, 0.375, 0.2077], ["As", 0.875, 0.125, 0.2077], ["As", 0.625, 0.875, 0.2077], ["As", 0.875, 0.625, 0.2077], ["Ga", 0.0, 0.25, 0.1661], ["Ga", 0.25, 0.0, 0.1661], ["Ga", 0.0, 0.75, 0.1661], ["Ga", 0.25, 0.5, 0.1661], ["Ga", 0.5, 0.25, 0.1661], ["Ga", 0.75, 0.0, 0.1661], ["Ga", 0.5, 0.75, 0.1661], ["Ga", 0.75, 0.5, 0.1661], ["As", 0.125, 0.125, 0.1246], ["As", 0.375, 0.375, 0.1246], ["As", 0.125, 0.625, 0.1246], ["As", 0.375, 0.875, 0.1246], ["As", 0.625, 0.125, 0.1246], ["As", 0.875, 0.375, 0.1246], ["As", 0.625, 0.625, 0.1246], ["As", 0.875, 0.875, 0.1246], ["Ga", 0.9972, 0.0053, 0.0823], ["Ga", 0.256, 0.249, 0.0814], ["Ga", 0.0061, 0.4989, 0.0819], ["Ga", 0.2464, 0.7491, 0.0815], ["Ga", 0.4992, 0.0007, 0.0824], ["Ga", 0.765, 0.2385, 0.0834], ["Ga", 0.4994, 0.4952, 0.0841], ["Ga", 0.7555, 0.748, 0.0835], ["As", 0.1283, 0.3705, 0.0386], ["As", 0.3842, 0.1247, 0.038], ["As", 0.1209, 0.8801, 0.0409], ["As", 0.3652, 0.6063, 0.0396], ["As", 0.631, 0.3651, 0.0472], ["As", 0.8693, 0.1107, 0.0371], ["As", 0.6369, 0.882, 0.0405], ["As", 0.8865, 0.6352, 0.0407], ["Ga", 0.0228, 0.2155, 0.0005], ["Ga", 0.2355, 0.0137, 0.9995], ["Ga", 0.9645, 0.7989, 0.9977], ["Ga", 0.2502, 0.479, 0.9908], ["Ga", 0.5565, 0.214, 0.0029], ["Ga", 0.7223, 0.9636, 0.9775], ["Ga", 0.5254, 0.7219, 0.0177], ["Ga", 0.7534, 0.4975, 0.0113], ["O", 0.0616, 0.8332, 0.7594], ["O", 0.0608, 0.6489, 0.5202], ["O", 0.8278, 0.6022, 0.5204], ["O", 0.6224, 0.072, 0.7005], ["Si", 0.0473, 0.1141, 0.7895], ["Si", 0.9183, 0.4116, 0.9432], ["O", 0.9775, 0.6899, 0.8115], ["O", 0.9137, 0.8232, 0.5058], ["O", 0.5752, 0.3198, 0.8239], ["O", 0.5196, 0.8834, 0.6655], ["O", 0.5259, 0.739, 0.9435], ["O", 0.2082, 0.9804, 0.8882], ["Si", 0.4864, 0.4174, 0.8454], ["O", 0.1381, 0.1234, 0.9764], ["O", 0.8629, 0.8913, 0.9683], ["O", 0.9212, 0.9718, 0.6519], ["O", 0.1254, 0.6473, 0.6537], ["O", 0.7009, 0.4142, 0.6378], ["Si", 0.8137, 0.8853, 0.4795], ["O", 0.4706, 0.505, 0.4688], ["O", 0.285, 0.3379, 0.692], ["Si", 0.6607, 0.2213, 0.8062], ["O", 0.6823, 0.2221, 0.4638], ["O", 0.6574, 0.6414, 0.634], ["Si", 0.5532, 0.8368, 0.9088], ["O", 0.2469, 0.5263, 0.4962], ["Ca", 0.7881, 0.1248, 0.6465], ["O", 0.3537, 0.8832, 0.4399], ["O", 0.4105, 0.6481, 0.6313], ["O", 0.8006, 0.4141, 0.9691], ["Ca", 0.1969, 0.5326, 0.846], ["Si", 0.3975, 0.2559, 0.6877], ["O", 0.8912, 0.0179, 0.8787], ["O", 0.3745, 0.1184, 0.9147], ["Si", 0.8648, 0.1072, 0.8452], ["O", 0.3843, 0.1711, 0.6488], ["Si", 0.0168, 0.5611, 0.6638], ["Si", 0.859, 0.5187, 0.7282], ["O", 0.2799, 0.8648, 0.7284], ["O", 0.1402, 0.9304, 0.618], ["O", 0.9293, 0.2355, 0.8469], ["O", 0.4205, 0.1682, 0.7252], ["Si", 0.5774, 0.9544, 0.495], ["O", 0.7678, 0.274, 0.7798], ["Ca", 0.2541, 0.8029, 0.6539], ["O", 0.6357, 0.6115, 0.9915], ["Si", 0.4435, 0.3797, 0.9351], ["Ca", 0.5767, 0.1343, 0.9138], ["O", 0.9171, 0.0585, 0.8009], ["O", 0.3096, 0.9513, 0.8154], ["O", 0.3674, 0.4538, 0.8255], ["Si", 0.9729, 0.3637, 0.8626], ["Ca", 0.8308, 0.8106, 0.6239], ["O", 0.8225, 0.0295, 0.481], ["Si", 0.5655, 0.9129, 0.6201], ["O", 0.3009, 0.9321, 0.9582], ["O", 0.3365, 0.089, 0.4747], ["O", 0.0996, 0.6521, 0.889], ["O", 0.4106, 0.2105, 0.572], ["Si", 0.465, 0.1461, 0.6106], ["Ca", 0.8929, 0.9508, 0.7216], ["O", 0.0456, 0.7552, 0.9534], ["O", 0.9642, 0.0644, 0.5553], ["O", 0.474, 0.0092, 0.6021], ["Si", 0.5303, 0.6587, 0.605], ["Ca", 0.4814, 0.2095, 0.4918], ["O", 0.68, 0.8523, 0.4991], ["O", 0.2131, 0.5903, 0.9556], ["O", 0.7277, 0.858, 0.7064], ["O", 0.168, 0.7017, 0.4519], ["O", 0.4498, 0.913, 0.5097], ["O", 0.1069, 0.1356, 0.4395], ["Si", 0.7463, 0.5447, 0.6522], ["O", 0.5499, 0.7986, 0.5936], ["O", 0.4313, 0.8983, 0.8948], ["O", 0.7208, 0.1397, 0.8406], ["O", 0.257, 0.387, 0.5918], ["O", 0.7827, 0.6272, 0.8442], ["O", 0.828, 0.5614, 0.7718], ["Ca", 0.3775, 0.8098, 0.7819], ["O", 0.5328, 0.289, 0.955], ["Si", 0.0621, 0.0019, 0.6495], ["Si", 0.3261, 0.9471, 0.4845], ["O", 0.2131, 0.6988, 0.8018], ["O", 0.0111, 0.2415, 0.7694], ["Si", 0.8851, 0.5832, 0.8149], ["Si", 0.1308, 0.6005, 0.4813], ["O", 0.8226, 0.8418, 0.4357], ["Ca", 0.082, 0.294, 0.6066], ["Ca", 0.9989, 0.8706, 0.9019], ["Ca", 0.2782, 0.5002, 0.6456], ["O", 0.6257, 0.0733, 0.5192], ["O", 0.4616, 0.3549, 0.8884], ["O", 0.0647, 0.4276, 0.6578], ["O", 0.328, 0.3213, 0.4612], ["Ca", 0.0977, 0.2762, 0.7023], ["O", 0.9741, 0.5837, 0.7099], ["O", 0.604, 0.76, 0.871], ["O", 0.5683, 0.008, 0.4517], ["O", 0.8657, 0.1509, 0.7175], ["O", 0.8056, 0.2232, 0.5273], ["O", 0.0095, 0.3001, 0.5457], ["O", 0.0012, 0.2978, 0.953], ["Ca", 0.0746, 0.9107, 0.5517], ["O", 0.6878, 0.593, 0.9144], ["O", 0.1153, 0.0491, 0.7527], ["O", 0.9361, 0.7523, 0.5748], ["O", 0.0408, 0.507, 0.4619], ["O", 0.5478, 0.5909, 0.565], ["O", 0.0953, 0.9257, 0.6912], ["O", 0.1094, 0.3637, 0.8738], ["O", 0.0896, 0.1407, 0.6551], ["Ca", 0.9113, 0.4148, 0.5033], ["Si", 0.5767, 0.3463, 0.636], ["O", 0.8679, 0.3733, 0.4385], ["Si", 0.5861, 0.6083, 0.9471], ["O", 0.884, 0.5798, 0.6408], ["O", 0.5707, 0.5347, 0.8504], ["O", 0.0912, 0.878, 0.8344], ["Si", 0.6061, 0.9229, 0.7014], ["O", 0.3113, 0.3675, 0.9528], ["O", 0.9542, 0.4645, 0.8277], ["O", 0.585, 0.1341, 0.7783], ["Si", 0.0909, 0.6293, 0.9352], ["Si", 0.1527, 0.9181, 0.7344], ["Si", 0.3812, 0.3543, 0.5739], ["O", 0.6374, 0.6422, 0.439], ["O", 0.6412, 0.9343, 0.9262], ["O", 0.4816, 0.5155, 0.9428], ["O", 0.6499, 0.1083, 0.9759], ["O", 0.5178, 0.9404, 0.7414], ["O", 0.8815, 0.4001, 0.897], ["O", 0.991, 0.5329, 0.9489], ["O", 0.2146, 0.9056, 0.5071], ["Si", 0.1967, 0.9789, 0.8401], ["Si", 0.3314, 0.9841, 0.9159], ["O", 0.7457, 0.542, 0.7001], ["O", 0.4072, 0.386, 0.5284], ["O", 0.5948, 0.2097, 0.6203], ["Ca", 0.6268, 0.6324, 0.5079], ["Si", 0.9179, 0.1957, 0.5586], ["Si", 0.8748, 0.2536, 0.7492], ["Si", 0.6617, 0.6271, 0.8688], ["Si", 0.5309, 0.0874, 0.7382], ["Ca", 0.1861, 0.2345, 0.9213], ["O", 0.1347, 0.1057, 0.8267], ["O", 0.8823, 0.2284, 0.6033], ["O", 0.5173, 0.3363, 0.6795], ["O", 0.4782, 0.4018, 0.6069], ["Si", 0.7409, 0.1369, 0.4967], ["O", 0.8937, 0.3789, 0.7265], ["Si", 0.3545, 0.4403, 0.4863], ["Si", 0.9274, 0.6978, 0.5316], ["Si", 0.0919, 0.7691, 0.8022], ["O", 0.6968, 0.9591, 0.6224]]}, "definitions": "The barrier for holes is the channel's valence edge less the insulator's, and that for electrons is the insulator's conduction edge less the channel's. By our own rule, the glass's valence edge passes over one filled level for every 20 anions, which in oxides usually puts it 0.2 to 0.7 eV under the highest, and with nitrogen can put it further. Its conduction edge passes over up to as many empty levels that are spread over fewer than ten atoms.", "run_times": ["r²SCAN and HSE06 on the channel's crystal in our DFT code (8 atoms): 46 s on 16 vCPUs (Intel Xeon).", "melt, quench and vibrations of the glass with PET-MAD, 6 runs (116 atoms): 2,373 to 3,043 s each on 4 vCPUs (AMD EPYC).", "r²SCAN relaxation of the glass in our DFT code, 6 runs (116 atoms): 282 to 1,093 s each on 16 vCPUs (AMD EPYC, Intel Xeon).", "levels of the glass in our DFT code, once with HSE06 and twice with dielectric-dependent PBE0, 6 runs (116 atoms): 269 to 482 s each on 16 vCPUs (AMD EPYC, Intel Xeon).", "melt and quench of the insulator on the channel with PET-MAD, 10 runs (243 atoms): 839 to 1,523 s each on 16 vCPUs (AMD EPYC, Intel Xeon).", "r²SCAN relaxation of the stack in our DFT code, 10 runs (243 atoms): 170 to 645 s each on 16 vCPUs (AMD EPYC, Intel Xeon)."]}